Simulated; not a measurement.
{"material": "amorphous B₆₃Al₃₇ oxynitride with 24% N", "nominal_atomic_percent": {"Al": 15.82, "B": 26.93, "N": 13.74, "O": 43.51}, "how_its_cells_were_made": "The learned potential PET-MAD-S 1.6 cooled 6 melts of about 102 atoms (starting temperature 3200 to 3700 K) at 89 to 100 K/ps, with its pressure corrected to DFT's, to 45% of their starting temperature, and then to 300 K in a few ps. VASP, in r²SCAN+rVV10 without spin, then relaxed each glass's atoms and volume at 0 K. Springs kept the hot anions from pairing. So fast a quench leaves more disorder than a real glass has, and the composition may really crystallise or unmix.", "caution": "Some of these results are doubtful; see the notes after them.", "cells": 6, "density": {"method": "The volume that VASP's r²SCAN+rVV10 gave after the learned potential's quench.", "known_error": "It was 4% from the measured density (root mean square) in 45 oxide glasses and dense films.", "g_per_cm3": 2.46}, "thermal_conductivity": {"method": "Calculated by the harmonic theory of Allen and Feldman, in r²SCAN+rVV10 without spin, by our plane-wave PAW DFT code. That relaxed each cell's atoms again at its volume, to 0.003 eV/Å, and found its force constants by perturbation theory, at 500 eV and Γ. They were interpolated to 4×4×4 wavevectors, with the long-ranged forces of the Born charges. A mode's diffusivity sums its couplings to the others by the heat flux, and we gave that sum's delta function a Gaussian's standard deviation of 1.8 to 1.9 meV, which is four spacings of the lower half of the modes. The modes have Bose–Einstein statistics, and the structure is frozen at every temperature. Anharmonicity, the long free paths of sound waves, any electrons' heat and a film's interfaces are left out.", "known_error": "It usually reads low, and it failed its check on films. For about 55 bulk oxide glasses at room temperature, it gave a median 0.8 of the measured value, and 0.65 to 1.1 for eight in ten. About a quarter of those were measured as diffusivities, which we multiplied by our own heat capacities. For 19 oxide and nitride films the median was 0.8 too, but that range was 0.5 to 1.6, and it predicted the changes between one laboratory's films no better than assuming none. In–Zn and In–Ga–Zn oxides read 0.45 to 0.75, and no oxide of Hf or Zr could be checked. Other temperatures are nearly unchecked, and the cold values can be much lower still, as Si₃N₄'s was at 100 K.", "numerical_tests": "In tests on three to fourteen oxide cells each, other k-points, a higher cutoff or HSE06 moved the value at 300 K by under 2%. Twice the atoms moved Al₂O₃'s by 2%, and SiO₂'s by −1 ± 8%. VASP's force constants, with our own sum, agreed within 3% in two cells.", "at_300_k_w_per_m_k": 0.953, "its_standard_error_over_the_cells": 0.03, "by_cell_at_300_k_w_per_m_k": {"1": 0.953, "2": 1.06, "3": 0.953, "4": 0.864, "5": 1.03, "6": 0.856}, "thermal_diffusivity_at_300_k_mm2_per_s": 0.462, "by_temperature_w_per_m_k": {"100 K": 0.405, "150 K": 0.6, "200 K": 0.75, "250 K": 0.865, "300 K": 0.953, "400 K": 1.08, "500 K": 1.16, "600 K": 1.22}}, "minimum_thermal_conductivity": {"method": "Cahill and Pohl's formula, for comparison, with the speeds of sound from Voigt's averages of VASP's r²SCAN+rVV10 elastic constants. For those a learned potential proposed how the ions follow a strain.", "known_error": "For about 75 oxides and nitrides, the value at 300 K was a median 1.0 times the measured one, and 0.7 to 1.6 for eight in ten. Such cells' Young's moduli average about a fifth under the measured ones, so the speeds are probably a tenth low.", "longitudinal_and_transverse_speeds_km_per_s": [7.31, 3.98], "at_300_k_w_per_m_k": 1.4, "at_high_temperature_w_per_m_k": 1.7}, "thermodynamics": {"method": "Our harmonic sums over the same r²SCAN+rVV10 modes of our DFT code, at constant volume.", "known_error": "They weren't checked against measurements. They leave out anharmonicity, expansion, the glass transition and the configurational entropy.", "heat_capacity_j_per_g_k": {"100 K": 0.258, "150 K": 0.43, "200 K": 0.586, "250 K": 0.723, "300 K": 0.84, "400 K": 1.02, "500 K": 1.15, "600 K": 1.24}, "vibrational_entropy_at_300_k_j_per_k_and_mole_of_atoms": 11.6, "zero_point_energy_mev_per_atom": 119.0}, "vibrations": {"method": "Our sums over the same harmonic r²SCAN+rVV10 modes and Allen–Feldman diffusivities of our DFT code, with the cells pooled. A participation ratio is 1 where all atoms share a mode's energy equally.", "known_error": "They weren't checked against measurements. In four cells of various glasses, VASP's wavenumbers agreed within about 5 cm⁻¹ (root mean square). So small a cell describes the lowest band poorly, and overstates a localised mode's participation ratio.", "columns": ["per cent of the modes", "their mean diffusivity in mm²/s", "per cent of the conductivity at 300 K", "their mean participation ratio at Γ", "per cent of the infrared intensity at Γ, by the Born charges of every cell"], "by_wavenumber_per_cm": {"0 to 200": [13.3, 0.707, 36.4, 0.36, 0.9], "200 to 400": [21.0, 0.508, 36.3, 0.39, 4.8], "400 to 600": [17.7, 0.357, 16.3, 0.39, 9.5], "600 to 800": [18.8, 0.243, 7.9, 0.32, 15.3], "800 to 1000": [9.1, 0.19, 1.8, 0.21, 10.7], "1000 to 1200": [6.7, 0.111, 0.4, 0.13, 13.6], "1200 to 1400": [8.1, 0.232, 0.6, 0.14, 28.0], "1400 to 1600": [4.7, 0.247, 0.2, 0.1, 13.9], "1600 to 1800": [0.2, 0.07, 0.0, 0.02, 1.0], "1800 to 2000": [0.4, 0.058, 0.0, 0.02, 1.9], "2000 to 2200": [0.1, 0.026, 0.0, 0.02, 0.3]}}, "dielectric_response": {"method": "Perturbation theory in r²SCAN+rVV10 by our DFT code, on a shifted 2×2×2 mesh, with the ions' part from the harmonic modes at Γ. One soft mode can dominate that part in a cell, so these are medians over every cell.", "known_error": "These weren't themselves checked against measurements. In 356 oxide cells both constants were a median 2% above those of a method in VASP, whose static constant erred by about 25% against measured oxides. That one was 1.6 to 1.8 times too high for five of nine films with much La or Zr, and only 0.4 to 0.6 of the four highest measured constants, those of Nb₂O₅, SrTa₂O₆, LaLuO₃ and a bismuth borate.", "electronic_dielectric_constant": 2.76, "static_dielectric_constant": 5.93, "mean_born_charges_e": {"Al": 2.79, "B": 2.14, "N": -1.97, "O": -1.72}}, "notes_on_the_results": {"caution": ["In these cells, as last relaxed in r²SCAN+rVV10 by our DFT code, boron has only two neighbours within 2 Å at 8 of 165 sites. The learned potential's fast quench often leaves such atoms, which a real glass needn't have. In r²SCAN+rVV10, cells with them typically have a harmonic mode at 1,800 to 2,100 cm⁻¹, which cells without them lack."]}, "run_times": ["r²SCAN+rVV10 relaxation, perturbation theory with a field and Allen–Feldman sums in our DFT code, 6 runs (98 to 103 atoms): 278 to 388 s each on 16 vCPUs (AMD EPYC)."]}